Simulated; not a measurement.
{"subject": "Diffusion of one Ge adatom on bare AlN(10-10)", "series": ["Adatoms on bare AlN(10-10), in which the adatom changes", "Ge adatoms on bare faces of compounds and semiconductors, in which the substrate changes"], "substrate": "The cell has Al₄₈N₄₈ and one adatom, in 10.56 × 9.95 Å at 118°, and is 24.4 Å high. The slab was cut from the bulk crystal, with 4 bilayers and a bare, relaxed back. The lowest 2 are held. Its lattice constants are r²SCAN+rVV10's. The clean slab was relaxed in each semilocal method, also from one random shake, which found nothing lower by over 0.02 eV.", "method": {"r²SCAN+rVV10": "Plane-wave PAW in the DFT code, with a cutoff of 510 eV (the middle of a smooth one), 2 × 2 k-points centred on Γ, Gaussian smearing of 0.01 eV extrapolated to zero, and a dipole correction. Spin is collinear, with a free moment. Each site and saddle is converged to 0.03 eV/Å on DFT's own forces, and each saddle's DFT curvature along its path is negative or nearly zero, unless a doubt says otherwise. Forces had an SCF tolerance of 1e-6 eV an atom, which is looser than the default. Each energy had the default, and the program's search for lower electronic states.", "rev-vdW-DF2": "Converged in the same way in the same cell, with a cutoff of 510 eV. Its points began at r²SCAN+rVV10's, and it had no search of its own for other sites or paths.", "PBEsol": "Converged in the same way in the same cell, with a cutoff of 510 eV. Its points began at r²SCAN+rVV10's, and it had no search of its own for other sites or paths.", "HSE06+D3(BJ)": "Single points on r²SCAN+rVV10's structures, at 510 eV, with the search for lower electronic states. D3 has its published weights, under which its coefficients can jump along a path, so the barriers are HSE06's without it. Only each route's highest saddle was repeated.", "search": "The learned potential PET-MAD-S v1.6.0 and then PET-OMat-S v1.0.0, corrected to this case's 53 r²SCAN+rVV10 points, proposed the structures. From 14 unlike places it found 3 sites and traced 4 paths between sites. Exchange with the surface's atoms isn't covered. Every energy here is DFT's, but which sites a saddle joins, and the stability of each point in other directions, rest on that corrected potential. One more round let routes stop at minima beneath the surface that lie above the lowest site, and gave no clearly lower route on the corrected potential.", "left_out": "The energies have no zero-point or thermal part, and no spin–orbit coupling. The cell is neutral, and the surface has no defects but those named."}, "known_errors": ["Against 87 measured barriers on flat faces, mostly of metals, r²SCAN+rVV10's median error is 26% (0.08 eV), more often too high than too low, which misses our mark of 20%. Between cases that share an adatom or a substrate and differ by over 0.1 eV, it has the right order in 169 of 186 pairs, with a mean error of 47% of the mean difference. The measurements have errors too, and those of different laboratories sometimes differ severalfold. Only 9 of them aren't on metals (Ge(001), Si(001), TiO2(110), graphene), and there the median error is 31% (0.09 eV), or 26% in PBEsol.", "Against 26 measured adsorption energies of metal atoms, nearly all on metals, r²SCAN+rVV10's median error is 26% (0.53 eV; always guessing the measured median gives 15%), and it binds too strongly in 21. That misses our mark of 10%.", "A harder search from other starts, begun on another potential, was made for 19 random cases of this sort (4 slower ones, on the less symmetric faces above all, had not ended, and may do worse). It changed 1 of 18 barriers by over 0.03 eV (+0.12 eV), and 3 more had a value in only one of the searches. Rearranged structures are only met by chance, and it met one over 0.1 eV below the usual search's lowest in 4 of those cases. In one its lowest site was 0.1 eV (3%) lower.", "Thicker or wider slabs of this sort weren't tried with an adatom."], "meanings": "An adsorption energy is from the clean slab and the free atom, and is negative where the atom binds. A barrier for hopping is the highest saddle on the lowest route that was found from the adatom's lowest site to a copy of it, less that site's energy. A structure counts as rearranged, and not as a site, if an atom of the slab has left its place, or if the adatom lies over 2 Å below where it would touch the slab from above (by covalent radii).", "doubts": ["Some of these results are doubtful; see the notes after them."], "energies_eV": {"barrier for hopping, in the easiest direction": {"r²SCAN+rVV10": 0.158, "rev-vdW-DF2": 0.193, "PBEsol": 0.308, "HSE06": 0.141}, "barrier for hopping, in any other direction": {"r²SCAN+rVV10": 1.575, "rev-vdW-DF2": 1.568, "PBEsol": 1.759, "HSE06": 1.624}, "adsorption energy": {"r²SCAN+rVV10": -2.984, "rev-vdW-DF2": -3.0, "PBEsol": -3.236, "HSE06+D3(BJ)": -3.008}}, "agreement_between_methods": ["The barrier for hopping spans 0.167 eV among these 4 methods, or 83% of their mean size.", "The adsorption energy spans 0.252 eV among these 4 methods, or 8% of their mean size.", "They agree on the sign of each energy that more than one of them gives."], "rates_per_second": {"about": "At 25, 100, 250 and 400 °C, for crossing one copy of that saddle from the site that its barrier counts from, by transition-state theory with no tunnelling or recrossing. Every method takes r²SCAN+rVV10's prefactors, which treat the adatom alone, on a held slab, as a quantum harmonic oscillator. The prefactors haven't been checked against measurements, and an error of 0.1 eV in a barrier changes a rate 49-fold at 25 °C and 5.6-fold at 400 °C.", "hopping, in the easiest direction": {"prefactor": "2.7e12, 2.7e12, 2.7e12, 2.7e12 (from vibrations of 2.5, 3.8 and 6.1 THz at the site, and 3.1 and 6.9 THz across the saddle)", "note": "The barrier is under 3 kT from 400 °C in r²SCAN+rVV10 and HSE06. The motion is then no longer by separate hops, and the rate is only a scale.", "r²SCAN+rVV10": "5.8e9, 2.0e10, 8.1e10, 1.8e11", "rev-vdW-DF2": "1.5e9, 6.7e9, 3.7e10, 9.7e10", "PBEsol": "1.7e7, 1.9e8, 2.9e9, 1.3e10", "HSE06": "1.1e10, 3.4e10, 1.2e11, 2.4e11", "fastest_over_slowest": "6.7e2, 1.8e2, 41, 18"}, "hopping, in any other direction": {"prefactor": "1.1e13, 1.0e13, 1.0e13, 1.0e13 (from vibrations of 2.5, 3.8 and 6.1 THz at the site, and 1.6 and 3.6 THz across the saddle)", "r²SCAN+rVV10": "2.5e-14, 5.6e-9, 6.9e-3, 1.6e1", "rev-vdW-DF2": "3.3e-14, 6.9e-9, 8.1e-3, 1.9e1", "PBEsol": "2.0e-17, 1.8e-11, 1.2e-4, 6.9e-1", "HSE06": "3.7e-15, 1.2e-9, 2.3e-3, 7.1e0", "fastest_over_slowest": "1.7e3, 3.8e2, 69, 27"}}, "routes_in_r²SCAN+rVV10": {"barrier for hopping, in the easiest direction": "The route runs along [1-210]. On the corrected potential the route has 1 move, of 3.1 Å, and advances by (2.7, 1.5) Å.", "barrier for hopping, in any other direction": "The route runs across [1-210]. On the corrected potential the route has 2 moves, of 2.3 and 2.7 Å, and advances by (-2.3, 4.4) Å."}, "sites_and_saddles_in_r²SCAN+rVV10": {"lowest site": {"nearest_neighbours_A": "2 N at 2.20, 1 Al at 2.70, 2 Al at 2.78", "height_over_the_clean_slab's_outermost_atom_A": 1.63, "most_displaced_atom_of_the_slab": "Al, by 0.23 Å", "adatom's_Bader_charge_e": 0.09, "adatom's_Hirshfeld_moment_muB": 0.0, "highest_filled_and_lowest_empty_level_at_the_sampled_k_points_from_the_vacuum_eV": {"r²SCAN+rVV10": [-4.5, -3.04], "HSE06+D3(BJ)": [-4.68, -2.78]}, "atoms_around_the_adatom_A": "Ge 0.00 0.00 0.00; N 1.22 0.79 -1.65; N -1.34 -0.58 -1.64; Al -0.36 0.67 -2.59; Al 2.07 -0.84 -1.65; Al -0.45 -2.18 -1.65; N 1.12 -2.11 -2.60; N -1.24 2.32 -2.51; Al 2.38 2.08 -2.36; Al -3.05 -0.82 -2.36; Al -0.23 3.69 -1.81; Al -2.95 2.24 -1.81"}, "saddle of the hop in the easiest direction": {"energy_over_the_lowest_site_eV": 0.158, "nearest_neighbours_A": "1 N at 1.95, 1 Al at 2.52", "height_over_the_clean_slab's_outermost_atom_A": 1.84, "most_displaced_atom_of_the_slab": "Al, by 0.29 Å", "adatom's_Bader_charge_e": 0.05, "adatom's_Hirshfeld_moment_muB": -0.01, "highest_filled_and_lowest_empty_level_at_the_sampled_k_points_from_the_vacuum_eV": {"r²SCAN+rVV10": [-4.62, -3.38], "HSE06+D3(BJ)": [-4.78, -3.05]}, "adatom's_rough_share_of_the_motion_along_the_path": 0.96, "atoms_around_the_adatom_A": "Ge 0.00 0.00 0.00; N 0.11 0.20 -1.94; Al 0.99 -1.47 -1.79; Al -1.57 -0.01 -2.69; Al 1.22 1.48 -2.67; N -2.60 -1.25 -1.83; N 2.83 1.66 -1.84; N -0.08 -2.72 -2.70; Al -1.77 -2.81 -2.02; Al -1.41 3.05 -2.01; N 2.64 -1.26 -2.67; N -2.43 1.67 -2.68; N 0.31 3.13 -2.68; Al 3.66 0.11 -2.02"}, "saddle of the hop in another direction": {"energy_over_the_lowest_site_eV": 1.575, "nearest_neighbours_A": "2 Al at 2.75", "height_over_the_clean_slab's_outermost_atom_A": 2.13, "most_displaced_atom_of_the_slab": "Al, by 0.11 Å", "adatom's_Bader_charge_e": -0.15, "adatom's_Hirshfeld_moment_muB": 1.24, "cell's_moment_muB": 2.0, "highest_filled_and_lowest_empty_level_at_the_sampled_k_points_from_the_vacuum_eV": {"r²SCAN+rVV10": [-5.09, -3.98], "HSE06+D3(BJ)": [-5.4, -3.68]}, "adatom's_rough_share_of_the_motion_along_the_path": 0.96, "atoms_around_the_adatom_A": "Ge 0.00 0.00 0.00; Al 1.11 1.15 -2.24; Al -1.57 -0.28 -2.24; N 0.10 -0.18 -3.06; N 0.29 2.73 -2.13; N -2.43 1.28 -2.14; Al 0.98 -1.84 -2.93; N 2.61 -1.63 -2.12; N -0.10 -3.08 -2.12; Al -1.35 2.53 -2.91"}, "other site 1": {"energy_over_the_lowest_site_eV": 0.146, "nearest_neighbours_A": "1 N at 2.01, 1 Al at 2.72", "height_over_the_clean_slab's_outermost_atom_A": 1.79, "most_displaced_atom_of_the_slab": "Al, by 0.31 Å", "adatom's_Bader_charge_e": -0.03, "adatom's_Hirshfeld_moment_muB": 0.0, "highest_filled_and_lowest_empty_level_at_the_sampled_k_points_from_the_vacuum_eV": {"r²SCAN+rVV10": [-4.65, -3.32]}, "atoms_around_the_adatom_A": "Ge 0.00 0.00 0.00; N 0.46 -0.87 -1.75; Al -1.01 1.88 -1.69; Al -1.23 -1.08 -2.62; Al 1.58 0.42 -2.62; N -2.07 0.59 -2.65; N 0.66 2.05 -2.65; Al 1.32 -2.46 -1.97; N -2.25 -2.33 -1.79; N 3.19 0.58 -1.79"}}, "clean_surface": {"band_edges_on_a_Γ_centred_2x2_mesh_from_the_vacuum_eV": {"r²SCAN+rVV10": [-5.83, -2.68], "HSE06+D3(BJ)": [-6.3, -2.43]}, "the_same_at_the_k_points_of_the_adatom's_runs,_which_can_miss_the_edges": {"r²SCAN+rVV10": [-5.83, -2.68], "HSE06+D3(BJ)": [-6.3, -2.43]}}, "free_atom": {"moment_muB": {"r²SCAN+rVV10": 2.0, "rev-vdW-DF2": 2.0, "PBEsol": 2.0, "HSE06+D3(BJ)": 2.0}}, "notes_on_the_results": {"doubts": ["In r²SCAN+rVV10, rev-vdW-DF2, PBEsol and HSE06+D3(BJ) the spin differs between a site and its saddle. The barrier assumes that it changes freely, and a crossing of the two states elsewhere on the path could lie higher."]}, "run_times": ["r²SCAN+rVV10 relaxation of a clean slab (96 atoms): 56 s on 16 vCPUs (AMD EPYC).", "search for sites and paths on the learned potential PET-MAD-S v1.6.0 (97 atoms): 263 s on 8 vCPUs (AMD EPYC).", "r²SCAN+rVV10 single points that steer the search in the DFT code, 8 runs (97 atoms): 52 to 349 s each on 16 vCPUs (AMD EPYC, AMD EPYC 9755, Intel Xeon).", "search for sites and paths on the learned potential PET-OMat-S v1.0.0, corrected to the DFT points so far, 7 runs (97 atoms): 136 to 597 s each on 8 vCPUs (AMD EPYC).", "r²SCAN+rVV10 points that settle a minimum, and its search for lower states, in the DFT code, 3 runs (97 atoms): 284 to 493 s each on 16 vCPUs (AMD EPYC, Intel Xeon).", "r²SCAN+rVV10 points that settle a saddle, and its search for lower states, in the DFT code, 4 runs (97 atoms): 371 to 1,342 s each on 16 vCPUs (AMD EPYC, Intel Xeon).", "r²SCAN+rVV10 single point of a clean slab, with the search for lower states, in the DFT code (96 atoms): 42 s on 16 vCPUs (AMD EPYC).", "r²SCAN+rVV10 states of a free atom in the DFT code (1 atoms): 141 s on 8 vCPUs (AMD EPYC).", "r²SCAN+rVV10 single point of a clean slab, for its band edges, in the DFT code (96 atoms): 10 s on one H200.", "r²SCAN+rVV10 single points for the adatom's vibrations in the DFT code, 3 runs (97 atoms): 78 to 723 s each on 16 vCPUs (Intel Xeon).", "rev-vdW-DF2 relaxation of a clean slab, 2 runs (96 atoms): 24 to 69 s each on 16 vCPUs (AMD EPYC).", "rev-vdW-DF2 single point of a clean slab, with the search for lower states, in the DFT code (96 atoms): 47 s on 16 vCPUs (AMD EPYC).", "rev-vdW-DF2 states of a free atom in the DFT code (1 atoms): 90 s on 8 vCPUs (AMD EPYC).", "rev-vdW-DF2 points that settle a minimum, and its search for lower states, in the DFT code, 2 runs (97 atoms): 212 to 733 s each on 16 vCPUs (Intel Xeon).", "rev-vdW-DF2 points that settle a saddle, and its search for lower states, in the DFT code, 2 runs (97 atoms): 320 to 538 s each on 16 vCPUs (Intel Xeon).", "PBEsol relaxation of a clean slab, 2 runs (96 atoms): 17 to 50 s each on 16 vCPUs (AMD EPYC).", "PBEsol single point of a clean slab, with the search for lower states, in the DFT code (96 atoms): 44 s on 16 vCPUs (AMD EPYC).", "PBEsol states of a free atom in the DFT code (1 atoms): 46 s on 8 vCPUs (AMD EPYC).", "PBEsol points that settle a minimum, and its search for lower states, in the DFT code, 2 runs (97 atoms): 417 to 457 s each on 16 vCPUs (Intel Xeon).", "PBEsol points that settle a saddle, and its search for lower states, in the DFT code, 2 runs (97 atoms): 345 to 497 s each on 16 vCPUs (Intel Xeon).", "HSE06+D3(BJ) single point of a clean slab, with the search for lower states, in the DFT code (96 atoms): 28 s on one H100.", "HSE06+D3(BJ) states of a free atom in the DFT code (1 atoms): 131 s on 8 vCPUs (Intel Xeon).", "HSE06+D3(BJ) single point of a clean slab, for its band edges, in the DFT code (96 atoms): 8 s on one H100.", "HSE06+D3(BJ) single points, with the search for lower states, in the DFT code (97 atoms): 55 s on one H100."]}